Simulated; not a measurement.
{"formula": "Ba3BiFe2O8", "space_group": "P-3m1", "property": "electronic permittivity and Born charges", "method": {"name": "HSE06 perturbation theory, with the ions held, on the structure from r²SCAN+U (U = 2.5 eV on Fe), in its magnetic order", "program": "dft", "known_error": "In our tests of HSE06 on 15 magnetic insulators, beside four in which it gave no value or didn't finish, the electronic permittivity was typically 6% from the measured one, and no crystal's mean error was much over 10%, except in two compounds of Eu, whose values were 20 and 51% too high."}, "notes": ["The indices and the reflectance, at normal incidence, hold well below the gap and above the vibrations, and the polarisability is by Clausius and Mossotti's relation. A single permittivity is a mean over directions, and the single index and the reflectance follow from the mean electronic permittivity. The principal indices are listed lowest first, and the birefringence is their spread.", "Tensors have x along a and y in the plane of a and b, and a Born tensor is that of the atom at its site's listed position, with a row for each direction of the field. An element's sites are numbered in the structure's order.", "The values leave out spin–orbit coupling.", "The remaining notes are on the crystal's structure and ground state.", "In our tests on oxides, the gap in r²SCAN with a U missed measured ones by 0.5 eV on average, and was about as often too wide as too narrow.", "r²SCAN+U can choose the wrong magnetic order, or give one to a crystal that really has none."], "caution": "Some of these results are doubtful; see the notes after them.", "structure": {"cell": {"a": 5.978, "c": 7.561}, "sites": [["Ba", "1a", 0, 0, 0], ["Ba", "2d", "1/3", "2/3", 0.3421], ["Bi", "1b", 0, 0, 0.5], ["Fe", "2d", "1/3", "2/3", 0.7898], ["O", "2d", "1/3", "2/3", 0.0252], ["O", "6i", 0.1686, 0.8314, 0.6829]], "relaxed_in": "r²SCAN+U (U = 2.5 eV on Fe)", "starting_structure": "a calculated one from the Alexandria database"}, "values": {"electronic_permittivity": 5.29, "refractive_index": 2.3, "principal_refractive_indices": [2.283, 2.283, 2.334], "birefringence": 0.051, "reflectance_below_the_gap": 0.155, "electronic_polarisability_Å3_per_formula_unit": 32.9, "electronic_permittivity_tensor": [[5.21, 0, 0], [0, 5.21, 0], [0, 0, 5.45]], "born_charges_e": [{"site": "Ba1", "mean": 2.74, "tensor": [[2.44, 0, 0], [0, 2.44, 0], [0, 0, 3.35]]}, {"site": "Ba2", "mean": 2.84, "tensor": [[2.54, 0, 0], [0, 2.54, 0], [0, 0, 3.44]]}, {"site": "Bi", "mean": 4.99, "tensor": [[5.24, 0, 0], [0, 5.24, 0], [0, 0, 4.49]]}, {"site": "Fe", "mean": 3.17, "tensor": [[2.88, 0, 0], [0, 2.88, 0], [0, 0, 3.74]]}, {"site": "O1", "mean": -2.76, "tensor": [[-1.54, 0, 0], [0, -1.54, 0], [0, 0, -5.19]]}, {"site": "O2", "mean": -2.37, "tensor": [[-2.98, 0.71, -0.87], [0.71, -2.16, 0.5], [-0.31, 0.18, -1.97]]}]}, "ground_state": {"method": "r²SCAN+U", "program": "dft", "energy_above_hull_meV_per_atom": 74, "magnetic_order": "antiferromagnetic"}, "notes_on_the_results": {"notes": ["Where the gap without exact exchange is narrow or closed, as it is here, HSE06's electronic permittivity can be far off. In our test on PbS, as HSE06 relaxed it, it was 24% too low.", "The structure's stability wasn't tested in HSE06. In r²SCAN+U a vibration at Γ is imaginary, at 101i cm⁻¹."]}, "run_times": {"this_property": ["HSE06 single point (28 atoms, 36 k-points, spin-polarised): 86 s on 16 vCPUs (Intel Xeon).", "HSE06 DFPT permittivity and Born charges with their ground state (28 atoms, 36 k-points, further k-points of its own for the field's response, spin-polarised): 17 min on 32 vCPUs (Intel Xeon).", "Together these used 9.6 vCPU-hours."]}}